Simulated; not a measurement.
{"formula": "ScCoIn2", "space_group": "Cmcm", "property": "altermagnetism and spin splitting", "method": {"name": "r²SCAN", "program": "dft", "known_error": "Its classing of a given order agreed with a second analysis for all 137 antiferromagnets in our tests, so it is as sure as the calculated order and structure."}, "notes": ["These values belong to the calculated collinear order, which may well not be the real one, and another order would have others.", "The remaining notes are on the crystal's structure and ground state.", "r²SCAN puts the magnetic metals Cr, Fe and Co too low in energy beside many of their compounds, so one that has been made can seem unstable, most of all where that element is among its competing phases.", "A non-collinear magnetic order, of which none was calculated, may be lower.", "r²SCAN can give a metal moments that are too large, or that the real one lacks, and can choose the wrong order."], "caution": "The crystal's structure or ground state is in some doubt; see the notes after the results.", "structure": {"cell": {"a": 3.431, "b": 10.595, "c": 8.398}, "sites": [["Sc", "4c", 0, 0.0641, 0.25], ["Co", "4c", 0, 0.7601, 0.25], ["In", "8f", 0, 0.3619, 0.044]], "relaxed_in": "r²SCAN", "starting_structure": "a guess, made by putting other elements into a known structure and scaling its cell"}, "values": {"is_altermagnet": false, "largest_spin_moment_within_a_sphere_μB": 1.29}, "ground_state": {"method": "r²SCAN", "program": "dft", "energy_above_hull_meV_per_atom": 87, "magnetic_order": "antiferromagnetic"}, "notes_on_the_results": {"notes": ["In the calculated order, spins are parallel out to 3.43 Å, and opposed in all of the Co–Co pairs at 4.54 Å and in none at 5.57 Å. The real crystal's pattern can be another.", "It isn't an altermagnet, since an inversion takes one spin's atoms to the other's, which makes the two spins' bands the same at every k-point. None of the orders that were searched is one.", "The remaining notes are on the crystal's structure and ground state.", "The crystal's relaxation moved far from the starting structure."]}}